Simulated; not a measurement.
{"formula": "La2Ag3Zn4Ga", "space_group": "P-4m2", "property": "optical response and colour of a metal", "method": {"name": "r²SCAN", "program": "dft", "known_error": "In our tests on 21 metals, its reflectance near 633 nm missed the measured one by 4 percentage points in the median, but by 19 to 28 in copper, TiN and AuAl₂, and in an earlier test by 38 in VN."}, "notes": ["The spectrum is that of independent particles, without local fields or spin–orbit coupling. The free electrons' damping isn't calculated, but taken as 0.1 eV. The transitions between bands are smeared by 0.1 eV, and their lifetimes, which would smooth peaks and dips, are left out.", "A reflectance is a flat surface's at normal incidence, and the colour is that of its mirror reflection in daylight. They and ε are means over polarisations. The film is free-standing and has that mean ε, and the sunlight is AM1.5G. The sphere is far smaller than the wavelength, and a value for a range is a mean over photon energy.", "r²SCAN puts the filled d bands of Ag too high, so any transitions from them begin too low, in a true metal by some tenths of an eV. r²SCAN misplaces the f levels of La, so the transitions from or to them are unreliable.", "The lowest plasmon is taken as the first energy at which ε₁ rises through zero with an ε₂ under 2, or under 5 if that zero is sharp. The strongest peak of energy loss can lie far higher. Over 8 eV ε₁ often grazes zero, so the plasmon can be many eV wide, and another zero could have counted. Its energy hasn't been tested against measurement."], "structure": {"cell": {"a": 4.387, "c": 10.759}, "sites": [["La", "2g", 0, 0.5, 0.2444], ["Ag", "1a", 0, 0, 0], ["Ag", "2g", 0, 0.5, 0.6319], ["Zn", "1c", 0.5, 0.5, 0.5], ["Zn", "1d", 0, 0, 0.5], ["Zn", "2g", 0, 0.5, 0.8705], ["Ga", "1b", 0.5, 0.5, 0]], "relaxed_in": "r²SCAN", "starting_structure": "a calculated one from the Alexandria database"}, "values": {"unscreened_plasma_energy_of_free_electrons_eV": 3.96, "least_unscreened_plasma_energy_over_polarisations_eV": 2.47, "polarisation_of_plasmon_and_onset": "across c", "lowest_plasmon_eV": 11.62, "interband_onset_eV": null, "reflectance_percent": {"450 nm": 55, "550 nm": 60, "633 nm": 63, "650 nm": 64}, "permittivity_at_633_nm": {"ε1": -8.6, "ε2": 13}, "interband_ε2": {"0.5 eV": 134, "0.75 eV": 59, "1 eV": 36, "1.25 eV": 29, "1.5 eV": 19, "2 eV": 13, "3 eV": 7.5, "5 eV": 6.1}, "plasmonic_quality_−ε1/ε2_at_633_nm": 0.64, "colour_CIELAB": {"L*": 82, "a*": -1, "b*": 6, "C*": 6}, "sunlight_absorbed_by_an_opaque_piece_percent": 32, "daylight_through_a_10_nm_film_percent": 32, "width_of_hyperbolic_range_eV": 0.0, "absorption_of_a_small_sphere_in_water_um2_per_um3": {"400 to 700 nm": 26, "700 to 1350 nm": 4.4}, "mean_interband_ε2_from_800_to_2500_nm": 46}, "ground_state": {"method": "r²SCAN", "program": "dft", "energy_above_hull_meV_per_atom": 71, "magnetic_order": "none"}, "notes_on_the_results": {"notes": ["The free electrons' plasma energy is 3.96 eV (4.5 across c and 2.5 along c). The plasmon is given for light polarised across c, where the crystal conducts best. With the transitions between bands, the lowest plasmon lies at 11.62 eV, where that polarisation's ε₁ rises through zero and ε₂, with the free electrons' part, is 0.83.", "For light polarised across c, the ε₂ of the transitions between bands is already over 1 at 0.3 eV, the lowest energy that is looked at, so no onset is given. A clear window, in which it stays under 1 just above the plasmon, is looked for only where the plasmon lies under 5 eV.", "At 633 nm, depending on the polarisation, it reflects 65% across c and 58% along c, a contrast of 7 points.", "The absorption of a small sphere of it in water has no strong, clear peak between 0.5 and 5 eV, but rises to 78 μm² per μm³ by 5 eV. The sphere's plasmon needs ε₁ near −3.5 and a small ε₂.", "From 0.3 eV, the lowest energy that is looked at, to 0.38 eV, ε₁ is negative for one polarisation and positive for another. But to count as hyperbolic it has to be larger in size than ε₂ in both, and no such range is 0.05 eV wide. Within that stretch it comes nearest at 0.30 eV, where ε is −161 + 275i across c and 59 + 284i along c."]}, "run_times": {"this_property": ["r²SCAN single point with independent-particle optics (10 atoms, 294 k-points, 147-point k-mesh for the optics, 158 bands, k·p interpolation between the k-points): 1.8 min on 4 vCPUs (AMD EPYC)."]}}